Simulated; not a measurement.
{"formula": "BaMg4In", "space_group": "Cmcm", "property": "orbital make-up of the electronic states", "method": {"name": "r²SCAN, with Löwdin's projections of the states", "program": "our DFT code", "known_error": "In our tests on 61 crystals, our DFT code and VASP agreed within 0.05 eV on a centre and 1 point on a share nine times in ten, but another choice of orbitals often changes a share by 10 to 60% of itself, and typically moves a centre by 0.1 eV, or by 0.3 for an early metal's d and 0.7 for a metal's p."}, "notes": ["Our DFT code projects the states on free atoms' orbitals, made orthogonal by Löwdin's method, and our own script averages over energy, so counts and shares are approximate.", "A shell's centre is the mean energy of the middle 80% of its filled states, over all its element's atoms, and its marks are the means around their 10% and 90% points. Its count includes its share of the bonds, so a formally empty shell has one too.", "Energies are from the Fermi level, and states are counted down to −17 eV. A shell may have gaps between its marks, so its centre is a mean and needn't be a level. Weight in a distant band can pull a mark far out, and the centre too.", "Densities of states are of both spins, and are converged to about 5%, except beside narrow peaks and in dips. Those at the Fermi level are averaged over about 0.1 eV, so beside a steep edge they take in its tail.", "The empty d shell of Ba is projected on for the shares, and not for the counts.", "The d shell of Ba is wide enough to take in part of the neighbours' states, so its weight at the Fermi level can be too high.", "These states are calculated without spin–orbit coupling, which would split Ba 5p and In 5p."], "caution": "Some of these results are doubtful; see the notes after them.", "structure": {"cell": {"a": 4.852, "b": 18.396, "c": 7.806}, "sites": [["Ba", "4c", 0, 0.3736, 0.25], ["Mg", "4a", 0, 0, 0], ["Mg", "4c", 0, 0.5736, 0.25], ["Mg", "8f", 0, 0.1779, 0.062], ["In", "4c", 0, 0.7305, 0.25]], "relaxed_in": "r²SCAN", "starting_structure": "a calculated one from the Alexandria database"}, "values": {"filled_shells": {"Ba 5p": {"electrons_per_atom": 6.0, "centre_eV": -13.75, "lower_mark_eV": -13.8, "upper_mark_eV": -13.7}, "In 5s": {"electrons_per_atom": 1.7, "centre_eV": -5.55, "lower_mark_eV": -7.0, "upper_mark_eV": -2.1}, "In 5p": {"electrons_per_atom": 3.9, "centre_eV": -1.74, "lower_mark_eV": -4.0, "upper_mark_eV": -0.3}}, "states_at_the_fermi_level_per_eV_per_atom": 0.53, "mean_states_per_eV_per_atom_in_ranges_from_the_fermi_level": {"−1.5 to 0 eV": 0.55, "−0.3 to 0 eV": 0.68, "0 to 0.3 eV": 0.42, "0 to 1.5 eV": 0.37}, "shares_at_the_fermi_level_percent": {"Ba 5d": 37, "In 5p": 21, "In 5s": 1, "the rest": 42}, "states_at_the_fermi_level_per_eV_per_atom_of_its_element": {"Ba 5d": 1.16, "In 5s": 0.024, "In 5p": 0.65}}, "ground_state": {"method": "r²SCAN", "program": "our DFT code", "energy_above_hull_meV_per_atom": 79, "magnetic_order": "none"}, "notes_on_the_results": {"notes": ["Within 1.5 eV of the Fermi level the density of states, per eV and atom and averaged over about 0.1 eV, is highest (0.75) at −0.25 eV. It stays above half of that from −1.53 to +0.28 eV, which reaches beyond those 1.5 eV. Within 1.5 eV of the Fermi level it is lowest (0.31) at +1.05 eV.", "The rest of the states lies in shells that aren't named, such as most elements' outer s, or in no orbital, as between the atoms. At the Fermi level it is so large that the named shells are a poor description. Most metals' empty p shells aren't projected on, so their neighbours' counts and shares take in part of that weight."]}, "run_times": {"this_property": ["Our DFT code, r²SCAN single point with density of states, 2 runs (12 atoms, 320 k-points, 1,764-point k-mesh for the density of states): 47 to 48 s each on 16 vCPUs (AMD EPYC).", "Of these, the runs added for the analysis of the shells (methods run: r²SCAN) used 13 vCPU-minutes.", "Of these, the runs added for the analysis of the Fermi level (methods run: r²SCAN) used 13 vCPU-minutes.", "A calculation may also rest on runs that weren't added for it."]}}